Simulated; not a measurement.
{"formula": "Sc6NiGa5", "space_group": "Cmmm", "property": "relaxed structure and formation energy", "method": {"name": "r²SCAN", "program": "dft", "known_error": "On magnetic metals in our tests, it missed measured formation enthalpies by 0.08 eV per atom and volumes by 2% on average. Its competing phases and elements may have used any of our builds. Put on one zero, their energies agreed within 0.13 meV per atom in nine of ten, but about one magnetic run in fifty ended in another state."}, "notes": ["A learned potential took the relaxation's first steps, and DFT finished it. No distortion of lower symmetry was looked for, except any that an order of spins or orbitals brings, so the crystal may be unstable against one.", "The hull is built from a list of measured and predicted phases of these elements, in the same method. Most of those were relaxed by a learned potential and then loosely by DFT, which in a few left the potential's cell as it was.", "In our tests the cohesive energies of 22 transition metals missed by 0.4 eV per atom on average, and a compound carries its elements' errors in proportion.", "The states at the Fermi level are averaged over about 0.1 eV.", "A label such as Sc1 counts that element's sites, in the structure's order.", "The formation energy is relative to hcp Sc (ferromagnetic in r²SCAN, unlike the real metal; the moments lower that metal by about 40 meV per Sc atom), ferromagnetic fcc Ni and α-Ga.", "Our list of phases has no other structure of this formula, so none was compared.", "r²SCAN can give a metal moments that are too large, or that the real one lacks, and can choose the wrong order."], "caution": "Some of these results are doubtful; see the notes after them.", "structure": {"cell": {"a": 4.693, "b": 14.085, "c": 6.602}, "sites": [["Sc", "4k", 0, 0, 0.2459], ["Sc", "8n", 0, 0.3365, 0.2448], ["Ni", "2b", 0.5, 0, 0], ["Ga", "2c", 0.5, 0, 0.5], ["Ga", "4i", 0, 0.1636, 0], ["Ga", "4j", 0, 0.1692, 0.5]], "relaxed_in": "r²SCAN", "before_relaxation": {"source": "a calculated one from the Alexandria database", "space_group": "Cmmm", "cell": {"a": 4.691, "b": 14.076, "c": 6.726}, "sites": [["Sc", "4k", 0, 0, 0.2453], ["Sc", "8n", 0, 0.3368, 0.2449], ["Ni", "2b", 0.5, 0, 0], ["Ga", "2c", 0.5, 0, 0.5], ["Ga", "4i", 0, 0.1642, 0], ["Ga", "4j", 0, 0.1693, 0.5]]}}, "values": {"formation_energy_eV_per_atom": -0.608, "energy_above_hull_meV_per_atom": 62, "cohesive_energy_eV_per_atom": 4.19, "band_gap_eV": 0.0, "states_at_fermi_level_per_eV_per_atom": 0.48, "unenhanced_sommerfeld_coefficient_mJ_per_K2_per_mol_of_atoms": 1.13, "density_g_per_cm3": 5.15, "volume_Å3_per_atom": 18.18, "magnetic_order": "ferromagnetic", "kind_of_order_is_decided_in_this_method": false, "net_moment_μB_per_formula_unit": 1.17, "dimensions_of_bonding": 3, "is_polar": false, "nearest_neighbours_Å": {"Sc–Ni": 2.81, "Sc–Ga": 2.82}, "neighbours": {"Sc1": "6 Ga (2 at 2.82, 2 at 2.88 and 2 at 2.91 Å), 2 Ni at 2.85 Å and 6 Sc (1 at 3.25, 4 at 3.29 and 1 at 3.35 Å)", "Sc2": "1 Ni at 2.81 Å, 7 Ga at 2.85 to 2.92 Å and 6 Sc at 3.23 to 3.38 Å", "Ni": "8 Sc (4 at 2.81 and 4 at 2.85 Å) and 6 Ga (4 at 3.29 and 2 at 3.30 Å)", "Ga1": "8 Sc (4 at 2.85 and 4 at 2.88 Å) and 2 Ni at 3.30 Å", "Ga2": "8 Sc (2 at 2.82, 4 at 2.85 and 2 at 2.92 Å), 2 Ni at 3.29 Å and 4 Ga (2 at 3.30 and 2 at 3.38 Å)", "Ga3": "8 Sc (4 at 2.89, 2 at 2.90 and 2 at 2.91 Å) and 6 Ga (2 at 3.27, 2 at 3.30 and 2 at 3.34 Å)"}, "lowest_mixture_of_other_formulas": [{"formula": "Sc11Ni4Ga9", "space_group": "Cmmm", "share_of_atoms": 0.5, "formation_energy_eV_per_atom": -0.674, "structure_is_from": "Alexandria"}, {"formula": "ScGa", "space_group": "Cmcm", "share_of_atoms": 0.292, "formation_energy_eV_per_atom": -0.683, "structure_is_from": "the Materials Project"}, {"formula": "Sc3Ga2", "space_group": "I4/mcm", "share_of_atoms": 0.208, "formation_energy_eV_per_atom": -0.643, "structure_is_from": "the Materials Project"}], "energy_above_that_mixture_meV_per_atom": 62}, "notes_on_the_results": {"notes": ["The relaxed crystal is itself among the listed phases, one from Alexandria.", "The magnetic order is undecided, since the lowest states are too close to rank with confidence."]}, "run_times": {"relaxation_and_ground_state": ["The learned potential PET-OMat, first guess at the structure, which DFT may not use (12 atoms): 10 s on 4 vCPUs (Intel Xeon).", "r²SCAN single point, 4 runs (12 atoms): from 14 s (144 k-points, light settings) to 24 s (160 k-points, spin-polarised, light settings) on 4 vCPUs (AMD EPYC), summing to 82 s.", "r²SCAN single point, 9 runs (spin-polarised): from 9 s (12 atoms, 192 k-points, light settings) to 41 s (48 atoms, 36 k-points, light settings) on 16 vCPUs (AMD EPYC), summing to 3.6 min.", "r²SCAN relaxation, 2 runs (spin-polarised, 4 steps): 20 s (12 atoms, 200 k-points) and 81 s (24 atoms, 216 k-points) on 16 vCPUs (AMD EPYC).", "r²SCAN single point with band energies (12 atoms, 432 k-points, bands at 188 k-points, spin-polarised): 28 s on 16 vCPUs (AMD EPYC).", "Together these used 99 vCPU-minutes."]}}